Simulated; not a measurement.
{"fragment": "CH3C(CH)O", "formula": "C3H4O", "face": "Ir(211)", "about": "Part of a network of reactions for the thermal atomic layer deposition of Ir on itself. The slab was cut from the crystal at rev-vdW-DF2's lattice (a = 3.859 Å), and is 8.5 Å thick, with its lowest 50% of atoms held. It has (111) terraces three atoms wide, between (100) steps. In rev-vdW-DF2's tests of this slab with Cl, CO and an adatom, a finer k-mesh than the energies' moved an energy of adsorption by up to 0.008 eV (0.4%), a wider cell (where the site was the same) by 0.009 eV (0.5%), and more held layers by 0.02 eV (1.2%), where the percentages are of those energies' mean size.", "method": "Plane-wave PAW DFT. rev-vdW-DF2 made the structures and vibrations, from starts that learned potentials proposed, and r²SCAN+rVV10, optB88-vdW and RPBE are single points on those structures. optB88-vdW is close kin to rev-vdW-DF2, so their agreement shows little, and RPBE has no dispersion, so it binds large fragments too weakly. A star marks what is adsorbed. Each fragment is alone in its cell on a clean face, where a film that grows is crowded and rough. Energies are electronic, with no zero-point energy unless they say so. The slab is Ir72, with its lowest 36 atoms held, in a cell of 1.09 nm² by 27.5 Å, with a dipole correction. Its k-mesh is 2×2 shifted for structures and 3×3 shifted for energies, which are extrapolated from a Gaussian smearing of 0.2 eV. Each energy had a search for lower electronic states. rev-vdW-DF2's also tested for a magnet, and the other methods have spin only where it found one. Free molecules and solids were relaxed in rev-vdW-DF2 too, in cells and meshes of their own, and each method has one cutoff for them and the slab. Atoms count as bonded within 1.22 times the sum of their covalent radii plus 0.1 Å, and hollows of different stacking aren't told apart. Wavenumbers are with the slab held still, so by the reduced mass the stretch of a bond to one of its atoms is too low, by up to about half where that atom is much the lighter.", "search": "The learned potential PET-MAD relaxed 112 starts, which were made by docking it at random sites. It then tried 64 changes to the lowest. Another learned potential relaxed 144 more starts. DFT relaxed 4 of the proposed structures.", "known_errors": ["Against 9 binding energies of H, O and small molecules on Ru, Rh and Ir, derived from measurements, the mean absolute error was 0.33 eV (29% of the mean size) in rev-vdW-DF2, 0.49 (43%) in r²SCAN+rVV10, 0.33 (29%) in optB88-vdW and 0.29 (25%) in RPBE. In rev-vdW-DF2, all of them were too strong. RPBE's error is mostly that of NH₃ and two alkanes, which it binds too weakly or not at all. In rev-vdW-DF2, 7 differences between them of over 0.2 eV (0.61 on average) were 25% off, and 100% had the right sign. So rev-vdW-DF2 missed our pass mark (0.2 eV and 25%, with differences under 50% off and 85% right in sign). Trends between faces are barely tested. No measured case had a halogen, a precursor or a large ligand, or was on Mo or a compound.", "A random 75 early fragments were searched again, about three times as hard and from another seed. In rev-vdW-DF2 that found a state over 0.1 eV lower (3% of a mean formation energy) in 6 of them, by at most 0.8 eV. The larger ones among them had had about 50 to 65 starts on PET-MAD, where later ones have 112."], "first_starts_that_became_something_else_on_PET-MAD": {"CH3C(C)O* + H*": 2}, "formation_energy_eV": {"reaction": "3 CH4(g) + H2O(g) → CH3C(CH)O* + 5 H2(g)", "rev-vdW-DF2": 1.79, "r²SCAN+rVV10": 1.98, "optB88-vdW": 1.75, "RPBE": 2.95, "range": "1.20 eV, 57% of their mean size (0.23 eV without RPBE)", "signs": "agree"}, "in_rev-vdW-DF2": {"bonded": "C to 2 Ir; O to 1 Ir", "bonds_to_the_slab_Å": {"C1–Ir(s)": [2.09, 2.09], "O8–Ir(s)": [2.1]}, "own_bonds_Å": {"C1–H2": 1.1, "C1–C3": 1.44, "C3–C4": 1.5, "C4–H5": 1.1, "C4–H6": 1.1, "C4–H7": 1.1, "C3–O8": 1.28}, "bader_charge_e": -0.39, "bader_charges_e": {"C1": -0.31, "H2": 0.05, "C3": 0.77, "C4": 0.02, "H5": 0.04, "H6": 0.04, "H7": 0.04, "O8": -1.04}, "work_function_eV": {"clean": 5.53, "with_it": 4.75}, "d_band_centre_of_the_bonded_atoms_when_clean_eV": -2.03, "largest_move_of_a_slab_atom_Å": 0.07, "wavenumbers_cm-1": "52 73 119 201 260 312 333 555 578 651 789 886 956 994 1090 1277 1340 1390 1417 1451 2950 2977 3008 3058", "poses_and_their_eV_above_it_on_the_structures_mesh": [["C to 2 Ir; O to 1 Ir", 0.0], ["C to 2 Ir; O to 1 Ir", 0.21], ["C to 1 Ir; O to 1 Ir", 0.25], ["C to 2 Ir; O to 1 Ir", 0.31]], "structure_Å": "C1 0.00 0.00 1.63; H2 0.51 0.63 2.38; C3 -0.85 -1.03 2.16; C4 -1.02 -1.22 3.64; H5 -1.70 -2.05 3.85; H6 -0.04 -1.42 4.09; H7 -1.40 -0.29 4.09; O8 -1.50 -1.84 1.41; Ir(s) -0.91 1.05 0.07; Ir(s) 1.21 -0.68 0.07; Ir(s) -1.25 -1.53 -0.66"}, "run_times": ["a search for a fragment's poses with the learned potential PET-MAD (80 atoms): 846 s on 16 vCPUs (Intel Xeon).", "relaxations with a learned potential, and not DFT (80 atoms): 40 s on one shared H100.", "rev-vdW-DF2 relaxation of a slab, 5 runs (72 to 80 atoms): 37 to 482 s each on 16 vCPUs (AMD EPYC, Intel Xeon).", "rev-vdW-DF2 single point on a slab, with a search for lower electronic states, 3 runs (72 to 80 atoms): 43 to 1,096 s each on 16 vCPUs (AMD EPYC, Intel Xeon).", "r²SCAN+rVV10 single point on a slab, with a search for lower electronic states, 2 runs (72 to 80 atoms): 302 to 517 s each on 16 vCPUs (AMD EPYC).", "optB88-vdW single point on a slab, with a search for lower electronic states, 2 runs (72 to 80 atoms): 76 to 159 s each on 16 vCPUs (AMD EPYC, Intel Xeon).", "RPBE single point on a slab, with a search for lower electronic states, 2 runs (72 to 80 atoms): 53 to 76 s each on 16 vCPUs (AMD EPYC).", "rev-vdW-DF2 force constants of an adsorbate by finite differences in the DFT code, 2 runs (80 atoms): 470 to 758 s each on 16 vCPUs (AMD EPYC, Intel Xeon)."]}